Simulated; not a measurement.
{"title": "Electromigration barriers: the Si vacancy on Hf2Si(101)", "crystal": {"formula": "Hf2Si", "structure": "CuAl2 type", "space group": "I4/mcm (140)", "r²SCAN conventional cell's edges in Å, and its angles": [6.557, 6.557, 5.171, 90.0, 90.0, 90.0]}, "face": "An ideal cut, bare and relaxed, with no search for a reconstruction or segregation. It has Hf and Si outermost. Of this plane's 3 ideal cuts it's the lowest in r²SCAN, at the exact composition. Those cuts are all between whole layers. A face with only part of its top layer wasn't among them, and can be lower.", "method": "Plane-wave PAW DFT, in a periodic slab of 60 atoms, 8.7 Å thick, with its lowest layers held, about 15 Å of vacuum and a dipole correction, at the perfect crystal's lattice at 0 K, with no spin–orbit coupling or zero-point energy. The learned potential PET-MAD proposed the starting structures, and gives none of the values. Structures and vibrations are r²SCAN's, without spin, with 0.25 eV of Gaussian smearing and k-points about 0.24 Å⁻¹ apart. Energies are single points on an interpolated mesh that is twice as fine, extrapolated from 0.15 eV of smearing to none, each with a search for lower electronic and magnetic states at 0.30 Å⁻¹. PBEsol and RPBE take those structures, scaled to their own volumes of the crystal. The smooth cutoff's middle is 360 eV in r²SCAN and 360 eV in the others.", "lab_check": "This method missed its lab check. The main method differed from 11 measured barriers of a metal's own adatom, on faces of Al, Cu, Ir, Rh and W, by 22% on average (9 too high), and gave no value for 1 more. Our limit for passing is 20%. Vacancies, formation energies and compounds' faces are unchecked.", "our_tests": "In r²SCAN, on pure metals, larger slabs moved 47 defects' easiest barriers on average by 5% of their mean size (0.29 eV at most, and 8 by over 10%), their formation energies by 10% (0.22 eV, and 22), and 39 activation energies by 4% (0.28 eV, and 7). Denser k-points moved barriers and activation energies by under 1% on average, and δD's prefactor by up to twofold. Compounds' faces weren't tested so. A search can miss a lower form or route. ", "about": "As this defect travels it carries 1 Si atom the other way. A migration barrier is the highest saddle of the lowest route found on which the defect advances without end, over the lowest form that has the same atoms, which needn't lie on that route. How much it carries depends on its number too, so the activation energy adds its formation energy, with atoms taken from or given to the bulk. That is an effective energy at 300 °C, with the chemical potentials that the bulk's single defects set at the exact composition. δD is its number per area in equilibrium, with its vibrations' entropy, times its diffusion coefficient and an atom's volume, on a terrace with no steps or thermal expansion. Neither δD nor the activation energy is given where it forms for under 0.15 eV in this slab, since a face with so cheap a defect wouldn't stay as it was cut. Rates are from classical harmonic transition-state theory, with the forms in equilibrium with each other, and are poor for barriers under about 0.15 eV. All methods use r²SCAN's vibrations of all the free atoms, in which any mode under 0.6 THz counts as that, but for a saddle's unstable one. Diffusion is that of a walk on the listed hops. A hop with no prefactor of its own takes that of r²SCAN's limiting one, and a form with no vibrations of its own takes the entropy of r²SCAN's lowest. The walk's count of parallel paths can be threefold off. The temperatures stand for a working chip, an accelerated test and the hottest step in making its wiring, at zero pressure. The current's force isn't calculated here. Lengths are in Å, volumes in Å³, charges in e and moments in μB. Bader charges are rough, and are left out where the program found their basins unstable.", "search": {"about": "The potential tried hops of near atoms of either element into an empty site, and of two in a chain where one alone fell back. The defect had to stay within about 5 Å across, with at most three further misplaced atoms or empty sites, and no deeper than 1.6 Å. That width left out its displaced neighbours. A second search, from another seed, went on from the first. It sought no saddle over 7 eV. r²SCAN screened the likely hops by single points, and refined the lowest routes by climbing-image elastic bands.", "on the potential": {"forms": 9, "elastic bands": 69}, "in r²SCAN": {"single points": 6, "relaxations": 3, "elastic bands": 3}}, "supercell": [[10.6177, 0.0, 0.0], [2.5187, 10.3146, 0.0], [0.0, 0.0, 24.0]], "top layers of the clean face, in r²SCAN": {"Si": {"mean moment": 0.0}, "Hf": {"mean moment": 0.0}}, "forms, with energies over each method's lowest": [{"form": 1, "energy, eV": {"r²SCAN": 0.0, "PBEsol": 0.0, "RPBE": 0.0}, "in r²SCAN": {"parts": [{"part": "Si vacancy", "site's depth under the top": 0.2, "neighbours": {"Si": "1 at 2.65", "Hf": "2 at 2.78, 1 at 2.79, 1 at 2.82, 1 at 2.87, 1 at 2.91"}, "neighbours in the perfect cell": {"Si": "1 at 2.62", "Hf": "1 at 2.77, 3 at 2.80, 2 at 2.83"}}], "structure": {"elements, in order": "Si8Hf16Si11Hf24", "positions": [[0.9011, 0.7075, 6.8789], [2.1605, 1.6964, 8.9091], [2.1605, 5.8648, 6.8789], [3.4199, 6.8537, 8.9091], [6.2099, 0.7075, 6.8789], [7.4693, 1.6964, 8.9091], [7.4693, 5.8648, 6.8789], [8.7287, 6.8537, 8.9091], [3.5555, 1.4855, 6.5], [11.3928, 3.4707, 7.2578], [3.5458, 4.0905, 8.5303], [4.8149, 0.9185, 9.288], [4.8149, 6.6428, 6.5], [12.6521, 8.628, 7.2578], [4.8052, 9.2478, 8.5303], [6.0743, 6.0758, 9.288], [8.8643, 1.4855, 6.5], [6.0839, 3.4707, 7.2578], [8.8546, 4.0905, 8.5303], [10.1237, 0.9185, 9.288], [10.1237, 6.6428, 6.5], [7.3433, 8.628, 7.2578], [10.114, 9.2478, 8.5303], [11.3831, 6.0758, 9.288], [3.4398, 2.7122, 10.9418], [4.7298, 3.7121, 12.9373], [4.7039, 7.8601, 10.9543], [5.9952, 8.8833, 12.9307], [7.2502, 9.9116, 15.0752], [8.75, 2.7137, 10.9403], [10.0479, 3.7298, 12.9481], [11.2932, 4.7078, 15.0676], [10.0084, 7.8652, 10.9474], [11.3051, 8.8858, 12.9676], [12.5285, 9.8797, 15.0792], [6.0944, 3.4559, 10.5338], [2.0684, 0.3048, 11.302], [4.854, 0.9658, 12.5956], [2.0752, 2.9246, 13.3843], [2.0613, 0.2658, 14.5276], [4.5399, 2.2948, 15.1863], [7.3613, 8.6163, 10.5475], [3.3311, 5.4603, 11.3052], [6.093, 6.1121, 12.6877], [3.3497, 8.0816, 13.4175], [3.326, 5.4074, 14.5076], [5.8416, 7.6068, 15.2311], [11.4083, 3.4579, 10.5415], [7.3867, 0.3069, 11.3103], [10.1594, 0.973, 12.6253], [7.3734, 2.9688, 13.3535], [7.3636, 0.3146, 14.525], [9.8365, 2.3441, 15.2404], [12.6678, 8.6159, 10.5508], [8.6223, 5.4655, 11.3302], [11.4204, 6.12, 12.6198], [8.6447, 8.0857, 13.405], [8.6747, 5.4477, 14.5124], [11.1427, 7.458, 15.2378]]}}}, {"form": 2, "energy, eV": {"r²SCAN": 0.48, "PBEsol": 0.65, "RPBE": 0.5}, "in r²SCAN": {"parts": [{"part": "Si vacancy", "site's depth under the top": 0.2}, {"part": "Si vacancy", "site's depth under the top": 0.2}, {"part": "Si adatom", "height over the top": 0.67, "straight beneath": "Hf, 2.7 down", "neighbours": {"Hf": "1 at 2.62, 1 at 2.68, 1 at 2.73, 1 at 2.83, 1 at 3.02"}}], "the parts' distances from each other": [5.31, 2.5, 4.42]}}], "hops, with energies likewise": [{"hop": 1, "from form": 1, "to form": 1, "moves": ["Si goes 5.31 Å, from Si's site to Si's site", "Hf swings aside and back"], "saddle, eV": {"r²SCAN": 2.31, "PBEsol": 2.33, "RPBE": 2.11}, "r²SCAN Vineyard prefactor from form 1, THz": 49.0, "note": "To within 0.15 Å, its saddle is also that of hop 2, and they share its rate in the diffusion."}, {"hop": 2, "from form": 1, "to form": 2, "moves": ["Si goes 4.36 Å, from Si's site to off the sites", "Hf swings aside and back"], "saddle, eV": {"r²SCAN": 2.31, "PBEsol": 2.33, "RPBE": 2.11}, "note": "To within 0.15 Å, its saddle is also that of hop 1, and they share its rate in the diffusion."}, {"hop": 3, "from form": 1, "to form": 1, "moves": ["Si goes 5.31 Å, from Si's site to Si's site"], "saddle, eV": {"r²SCAN": 2.95, "PBEsol": 3.02, "RPBE": 2.7}, "r²SCAN Vineyard prefactor from form 1, THz": 36.0}], "directions": {"along [-1-11]": {"the hops in one period of r²SCAN's route, each in some orientation and sense": [1], "limiting hop": {"r²SCAN": 1, "PBEsol": 1, "RPBE": 1}, "migration barrier, eV": {"r²SCAN": 2.31, "PBEsol": 2.33, "RPBE": 2.11, "spread": "0.22 eV, or 10% of their mean size"}, "activation energy, with its formation, eV": {"r²SCAN": 3.89, "PBEsol": 3.7, "RPBE": 3.55, "spread": "0.34 eV, or 9% of their mean size"}, "rates": {"r²SCAN unstable mode, i THz": 1.9, "r²SCAN Vineyard prefactor from form 1, in the fixed cell, THz": 49.0, "log10 of the passages over one such saddle each way, per second, over the number of defects in the lowest form": {"100 °C": {"r²SCAN": -17.5, "PBEsol": -17.8, "RPBE": -14.8, "spread": 3.0}, "300 °C": {"r²SCAN": -6.6, "PBEsol": -6.8, "RPBE": -4.9, "spread": 1.9}, "400 °C": {"r²SCAN": -3.6, "PBEsol": -3.8, "RPBE": -2.1, "spread": 1.7}}}, "log10 of the defect's own diffusion coefficient at 300 °C, in cm²/s": {"r²SCAN": -21.2, "PBEsol": -21.4, "RPBE": -19.4}, "log10 of δD, in cm³/s": {"100 °C": {"r²SCAN": -60.9, "PBEsol": -58.3, "RPBE": -56.4, "spread": 4.5}, "300 °C": {"r²SCAN": -42.6, "PBEsol": -40.9, "RPBE": -39.6, "spread": 3.0}, "400 °C": {"r²SCAN": -37.5, "PBEsol": -36.1, "RPBE": -35.0, "spread": 2.5}}, "limiting saddle, in r²SCAN": {"moving atoms": [{"element": "Si", "off the straight line": 0.87, "neighbours": {"Hf": "2 at 2.54, 1 at 2.86, 1 at 3.07"}}, {"element": "Hf", "off the straight line": 0.98, "neighbours": {"Si": "1 at 2.55, 1 at 2.78", "Hf": "1 at 2.83, 1 at 2.90, 1 at 3.17"}, "moment": -0.2}], "structure": {"elements, in order": "Si8Hf16Si11Hf24", "positions": [[0.9011, 0.7075, 6.8789], [2.1605, 1.6964, 8.9091], [2.1605, 5.8648, 6.8789], [3.4199, 6.8537, 8.9091], [6.2099, 0.7075, 6.8789], [7.4693, 1.6964, 8.9091], [7.4693, 5.8648, 6.8789], [8.7287, 6.8537, 8.9091], [3.5555, 1.4855, 6.5], [11.3928, 3.4707, 7.2578], [3.5458, 4.0905, 8.5303], [4.8149, 0.9185, 9.288], [4.8149, 6.6428, 6.5], [12.6521, 8.628, 7.2578], [4.8052, 9.2478, 8.5303], [6.0743, 6.0758, 9.288], [8.8643, 1.4855, 6.5], [6.0839, 3.4707, 7.2578], [8.8546, 4.0905, 8.5303], [10.1237, 0.9185, 9.288], [10.1237, 6.6428, 6.5], [7.3433, 8.628, 7.2578], [10.114, 9.2478, 8.5303], [11.3831, 6.0758, 9.288], [3.4572, 2.7082, 10.9617], [4.6753, 3.7531, 13.0245], [4.7196, 7.867, 10.9327], [6.0391, 8.9113, 12.9232], [8.4795, 12.0408, 15.6049], [8.7357, 2.7076, 10.9613], [9.9979, 3.7034, 12.9233], [11.4367, 4.7416, 15.1409], [10.0211, 7.8692, 10.9373], [11.3326, 8.8031, 12.8706], [12.7578, 9.8724, 15.1775], [6.0892, 3.4467, 10.5867], [2.0901, 0.3142, 11.2945], [4.8313, 1.0069, 12.8467], [1.966, 2.9562, 13.2533], [2.1268, 0.3341, 14.496], [3.7063, 2.9031, 15.4862], [7.3711, 8.6189, 10.5334], [3.3389, 5.4752, 11.277], [6.1016, 6.1354, 12.7055], [3.386, 8.1447, 13.3543], [3.3349, 5.5819, 14.448], [5.8185, 7.6881, 15.1785], [11.4005, 3.4608, 10.5184], [7.3457, 0.3191, 11.3528], [10.157, 0.9334, 12.6042], [7.3791, 2.9531, 13.4441], [7.6787, 0.1833, 14.549], [10.0482, 2.3307, 15.2342], [12.6856, 8.6149, 10.5158], [8.6167, 5.4702, 11.3356], [11.4044, 6.0817, 12.5797], [8.6662, 8.0809, 13.3555], [8.7459, 5.481, 14.5133], [11.2046, 7.4882, 15.2177]]}}}, "across [-1-11]": {"the hops in one period of r²SCAN's route, each in some orientation and sense": [3], "limiting hop": {"r²SCAN": 3, "PBEsol": 3, "RPBE": 3}, "migration barrier, eV": {"r²SCAN": 2.95, "PBEsol": 3.02, "RPBE": 2.7, "spread": "0.32 eV, or 11% of their mean size"}, "activation energy, with its formation, eV": {"r²SCAN": 4.52, "PBEsol": 4.38, "RPBE": 4.14, "spread": "0.38 eV, or 9% of their mean size"}, "rates": {"r²SCAN unstable mode, i THz": 2.8, "r²SCAN Vineyard prefactor from form 1, in the fixed cell, THz": 36.0, "log10 of the passages over one such saddle each way, per second, over the number of defects in the lowest form": {"100 °C": {"r²SCAN": -26.3, "PBEsol": -27.2, "RPBE": -22.9, "spread": 4.3}, "300 °C": {"r²SCAN": -12.4, "PBEsol": -13.0, "RPBE": -10.2, "spread": 2.8}, "400 °C": {"r²SCAN": -8.5, "PBEsol": -9.0, "RPBE": -6.7, "spread": 2.3}}}, "log10 of the defect's own diffusion coefficient at 300 °C, in cm²/s": {"r²SCAN": -26.9, "PBEsol": -27.6, "RPBE": -24.8}, "log10 of δD, in cm³/s": {"100 °C": {"r²SCAN": -69.7, "PBEsol": -67.8, "RPBE": -64.5, "spread": 5.2}, "300 °C": {"r²SCAN": -48.4, "PBEsol": -47.1, "RPBE": -45.0, "spread": 3.4}, "400 °C": {"r²SCAN": -42.5, "PBEsol": -41.4, "RPBE": -39.6, "spread": 2.9}}, "limiting saddle, in r²SCAN": {"moving atoms": [{"element": "Si", "off the straight line": 1.62, "neighbours": {"Hf": "1 at 2.53, 1 at 2.59"}}], "structure": {"elements, in order": "Si8Hf16Si11Hf24", "positions": [[0.9011, 0.7075, 6.8789], [2.1605, 1.6964, 8.9091], [2.1605, 5.8648, 6.8789], [3.4199, 6.8537, 8.9091], [6.2099, 0.7075, 6.8789], [7.4693, 1.6964, 8.9091], [7.4693, 5.8648, 6.8789], [8.7287, 6.8537, 8.9091], [3.5555, 1.4855, 6.5], [11.3928, 3.4707, 7.2578], [3.5458, 4.0905, 8.5303], [4.8149, 0.9185, 9.288], [4.8149, 6.6428, 6.5], [12.6521, 8.628, 7.2578], [4.8052, 9.2478, 8.5303], [6.0743, 6.0758, 9.288], [8.8643, 1.4855, 6.5], [6.0839, 3.4707, 7.2578], [8.8546, 4.0905, 8.5303], [10.1237, 0.9185, 9.288], [10.1237, 6.6428, 6.5], [7.3433, 8.628, 7.2578], [10.114, 9.2478, 8.5303], [11.3831, 6.0758, 9.288], [3.4457, 2.7134, 10.9558], [4.7385, 3.7319, 12.9368], [4.7119, 7.8587, 10.9446], [6.0173, 8.8837, 12.9837], [7.2006, 9.8261, 15.0854], [8.7537, 2.7113, 10.9393], [10.0548, 3.7128, 12.9299], [14.4702, 4.4064, 16.6625], [10.0139, 7.8667, 10.9503], [11.2963, 8.8855, 12.9287], [12.5584, 9.9341, 15.084], [6.0974, 3.4533, 10.5274], [2.082, 0.3079, 11.3119], [4.846, 0.9735, 12.6444], [2.0592, 2.9793, 13.3898], [2.0589, 0.3052, 14.529], [4.5865, 2.3477, 15.2688], [7.3639, 8.6147, 10.558], [3.3176, 5.4638, 11.2934], [6.115, 6.1175, 12.6605], [3.3425, 8.1344, 13.3715], [3.3672, 5.5323, 14.4541], [5.7175, 7.5123, 15.2659], [11.4142, 3.4537, 10.533], [7.3735, 0.3113, 11.3074], [10.1645, 0.9685, 12.6017], [7.3877, 2.9604, 13.3519], [7.3755, 0.2936, 14.5145], [9.8062, 2.3141, 15.1984], [12.6738, 8.6197, 10.5388], [8.6313, 5.4639, 11.3205], [11.393, 6.1073, 12.6431], [8.6759, 8.0646, 13.4278], [8.6981, 5.4296, 14.4699], [11.293, 7.5519, 15.2105]]}}}}, "for reference, copper's vacancy on (111), calculated alike": {"migration barrier, eV": {"r²SCAN": 0.74, "PBEsol": 0.75, "RPBE": 0.63}, "activation energy, with its formation, eV": {"r²SCAN": 1.61, "PBEsol": 1.68, "RPBE": 1.35}}, "doubts": ["Some of these results are doubtful; see the notes after them."], "notes_on_the_results": {"doubts": ["The search found other magnetic states, lower by up to 0.10 eV in r²SCAN. Their energies are used, but their structures weren't relaxed again. r²SCAN tends to overstate metals' magnetism.", "In r²SCAN the Si adatom on (101) forms for under 0.15 eV, so in equilibrium this face wouldn't stay as it was cut."]}, "run_times": ["r²SCAN relaxation of the crystal, and its stresses in each functional, in the DFT code (6 atoms): 113 s on 16 vCPUs (AMD EPYC).", "r²SCAN relaxation of the clean face in the DFT code (15 atoms): 88 s on 16 vCPUs (Intel Xeon).", "r²SCAN relaxation, 4 runs (59 to 60 atoms): 9 to 19 s each on one H100.", "r²SCAN single point, with a search for lower electronic states, in the DFT code, 6 runs (59 to 60 atoms): 52 to 91 s each on one H100.", "PBEsol single point, with a search for lower electronic states, in the DFT code, 6 runs (59 to 60 atoms): 14 to 18 s each on one H100.", "RPBE single point, with a search for lower electronic states, in the DFT code, 6 runs (59 to 60 atoms): 16 to 28 s each on one H100.", "r²SCAN vibrations in the DFT code (60 atoms): 72 s on one H100.", "search for forms and paths on a learned potential, 2 runs (59 atoms): 267 to 268 s each on 16 vCPUs (Intel Xeon).", "r²SCAN single points on proposed structures in the DFT code, 2 runs (59 atoms): 8 to 19 s each on one H100.", "r²SCAN climbing-image elastic band in the DFT code, 3 runs (59 atoms): 27 to 51 s each on one H100.", "r²SCAN vibrations, for some of the atoms, in the DFT code, 9 runs (59 atoms): 80 to 100 s each on one H100."]}